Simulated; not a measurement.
{"formula": "PdS2", "space_group": "C2/m", "property": "Seebeck coefficient against doping and temperature", "of": {"carriers": "holes"}, "method": {"name": "Boltzmann equation at a constant relaxation time, on r²SCAN's bands with spin–orbit coupling and without rVV10", "program": "The DFT code and BoltzTraP2 26.3.1", "known_error": "In our tests on 18 doped crystals with gaps under 1 eV in r²SCAN, it missed 76 measured coefficients by 24 μV/K in the median, and nine in ten by under 100. Our checks add no k-points between the lines that a note describes, so a value can occasionally be off by several times what they show, above all where many bands cross near an edge, as in a supercell."}, "notes": ["The undoped values hang on the gap, and the coefficient above all on the assumption that electrons and holes have the same relaxation time.", "Each mass is that of one parabolic band with as many holes and the same conductivity or Seebeck coefficient. Those are of the holes alone, and count the undoped crystal's own among them.", "The values without an axis are for grains of all orientations side by side. In so low a symmetry the axes are the conductivity's principal ones, which are found anew at each doping and temperature.", "While one sign of carrier conducts, the coefficient depends on how the relaxation time changes with energy, and not on its length. The second set of values has scattering in proportion to the density of states, which in doped crystals missed measurements by more, nearly always falling short, and sometimes had the wrong sign.", "The highest power factor is sought among the dopings of 10¹⁷ to 10²¹ per cm³ that give the coefficient the carriers' own sign, and leave the Fermi level within 0.5 eV of the gap.", "Doping only moves the Fermi level in the static crystal's bands, which is crude at 10²¹ per cm³. Phonon drag and polarons are left out, and whether the crystal can be so doped or so heated isn't calculated."], "caution": "Some of these results are doubtful; see the notes after them.", "structure": {"cell": {"a": 22.375, "b": 3.468, "c": 4.369, "beta": 92.12}, "sites": [["Pd", "2a", 0, 0, 0], ["Pd", "4i", 0.3317, 0, 0.4786], ["S", "4i", 0.1375, 0, 0.8437], ["S", "4i", 0.2013, 0, 0.2077], ["S", "4i", 0.4685, 0, 0.6698]], "relaxed_in": "r²SCAN+rVV10", "starting_structure": "a calculated one from the Alexandria database"}, "values": {"net_doping_per_cm3": [1e+18, 1e+19, 1e+20, 1e+21], "seebeck_coefficient_microvolt_per_K": {"300 K": [42, 332, 177, 45], "600 K": [-66, -14, 199, 81], "900 K": [-68, -56, 56, 104]}, "seebeck_coefficient_with_scattering_by_density_of_states_microvolt_per_K": {"300 K": [-96, 264, 138, 15], "600 K": [-58, -22, 149, 47], "900 K": [-25, -17, 55, 71]}, "seebeck_coefficient_by_axis_microvolt_per_K": {"best conducting": {"300 K": [-65, 349, 169, 44], "600 K": [-120, -70, 233, 76], "900 K": [-97, -86, 31, 95]}, "second": {"300 K": [297, 328, 188, 49], "600 K": [-179, -13, 192, 92], "900 K": [-184, -163, 172, 118]}, "third": {"300 K": [-158, 279, 180, 36], "600 K": [194, 69, 109, 71], "900 K": [184, 170, -85, 92]}}, "conductivity_over_relaxation_time_1e18_per_ohm_m_s": {"300 K": [0.13, 0.38, 3.7, 32], "600 K": [2.1, 2.1, 3.9, 30], "900 K": [6.6, 6.5, 6.8, 27]}, "conductivity_over_relaxation_time_by_axis_1e18_per_ohm_m_s": {"best conducting": {"300 K": [0.15, 0.63, 6.0, 48], "600 K": [2.6, 2.4, 5.8, 44], "900 K": [8.1, 8.0, 7.9, 39]}, "second": {"300 K": [0.15, 0.35, 3.4, 35], "600 K": [2.2, 2.1, 4.0, 33], "900 K": [7.3, 7.1, 7.7, 32]}, "third": {"300 K": [0.11, 0.17, 1.6, 14], "600 K": [1.5, 1.6, 1.9, 12], "900 K": [4.3, 4.5, 4.9, 11]}}, "undoped_seebeck_coefficient_microvolt_per_K": {"300 K": -100, "600 K": -72, "900 K": -69}, "undoped_seebeck_coefficient_with_scattering_by_density_of_states_microvolt_per_K": {"300 K": -189, "600 K": -61, "900 K": -26}, "undoped_seebeck_coefficient_by_axis_microvolt_per_K": {"best conducting": {"300 K": -198, "600 K": -125, "900 K": -99}, "second": {"300 K": -214, "600 K": -190, "900 K": -186}, "third": {"300 K": 198, "600 K": 200, "900 K": 185}}, "undoped_conductivity_over_relaxation_time_1e18_per_ohm_m_s": {"300 K": 0.14, "600 K": 2.1, "900 K": 6.6}, "undoped_conductivity_over_relaxation_time_by_axis_1e18_per_ohm_m_s": {"best conducting": {"300 K": 0.16, "600 K": 2.6, "900 K": 8.1}, "second": {"300 K": 0.14, "600 K": 2.2, "900 K": 7.3}, "third": {"300 K": 0.11, "600 K": 1.5, "900 K": 4.3}}, "undoped_carriers_of_each_sign_per_cm3": {"300 K": 1.4e+18, "600 K": 2.4e+19, "900 K": 8.6e+19}, "fermi_level_below_the_valence_band_top_eV": {"300 K": [-0.08, -0.04, 0.03, 0.21], "600 K": [-0.09, -0.08, -0.01, 0.19], "900 K": [-0.09, -0.08, -0.04, 0.17]}, "conductivity_mass_in_electron_masses": {"300 K": [0.77, 0.77, 0.77, 0.87], "600 K": [0.8, 0.8, 0.81, 0.94], "900 K": [0.89, 0.89, 0.89, 1.0]}, "seebeck_mass_in_electron_masses": {"300 K": [1.7, 1.7, 1.7, 1.5], "600 K": [1.6, 1.6, 1.6, 1.4], "900 K": [1.5, 1.5, 1.5, 1.3]}, "highest_power_factor_over_relaxation_time_1e10_W_per_m_K2_s": {"300 K": 12, "600 K": 27, "900 K": 32}, "doping_at_that_power_factor_per_cm3": {"300 K": 2e+20, "600 K": 4e+20, "900 K": 7e+20}, "seebeck_coefficient_at_that_power_factor_microvolt_per_K": {"300 K": 138, "600 K": 144, "900 K": 126}, "gap_of_these_bands_eV": 0.17}, "ground_state": {"method": "r²SCAN+rVV10", "program": "dft", "energy_above_hull_meV_per_atom": 57, "magnetic_order": "none"}, "notes_on_the_results": {"notes": ["The undoped crystal's own electrons and holes change the coefficient by 10 μV/K or more up to 10¹⁹ per cm³ at 300 K, up to 10²⁰ at 600 K and up to 10²⁰ at 900 K, and the second set's often at heavier doping and lower temperature too. Those values, of which some even have their sign reversed, hang on the gap, and on giving electrons and holes the same relaxation time. r²SCAN usually makes a gap too narrow. HSE06 gives these bands a gap of 0.84 eV.", "The bands have a gap of 0.17 eV, against a gap of 0.16 eV without spin–orbit coupling.", "Within 0.3 eV of their top, the valence bands have maxima at a point near k = (0.48, 0, −0.33) (2 valleys). Here k is in the reciprocal axes of the conventional cell. Valleys with a barrier of under 15 meV between them count as one. Where two bands cross, the interpolation can make the crossing look like a valley.", "The sums count the calculated bands' states within 1.2 eV of the band edges, with BoltzTraP2's limit on the Fermi function's argument (fd._FD_XMAX) set to 60. For the second set, our script finds the mean squared velocity at each energy in bins of 0.005 meV, on up to eight randomly shifted k-meshes.", "BoltzTraP2 interpolated the bands from 2,449 k-points that symmetry leaves distinct, and misses further points near the edges by about 1 meV. The crystal's lattice planes lie up to 11.2 Å apart, so each k-point near a band edge was put on a line of 16 across the zone, at right angles to those planes. As a check, the sums were repeated with lines of half as many, and with a Fourier series that is smoother from one line to the next, and on a coarser mesh of the interpolated bands, each time with other random shifts. That changes the given tables of Seebeck coefficients and conductivities by 1% or less, with a coefficient's size taken as at least 86 μV/K and at most 500.", "The remaining notes are on the crystal's structure and ground state.", "The crystal lies 57 meV per atom above another structure of this formula, a measured one (COD 2310589) in space group Pbca.", "In r²SCAN+rVV10, a gap as narrow as this crystal's is often half the real one, or less."]}, "run_times": {"this_property": ["r²SCAN single point, 2 runs (9 atoms): 8 s (64 k-points) and 15 s (256 k-points) on 4 vCPUs (AMD EPYC).", "r²SCAN single point with band energies (9 atoms, 144 k-points, bands at 216 k-points): 12 s on 16 vCPUs (AMD EPYC).", "r²SCAN single point with band energies, 2 runs (9 atoms, 144 k-points): 12 s (bands at 15 k-points) and 13 s (bands at 59 k-points) on 4 vCPUs (AMD EPYC).", "r²SCAN+SOC single point with band energies, 3 runs (9 atoms, 120 k-points): from 19 s (bands at 73 k-points) to 34 s (bands at 269 k-points) on 16 vCPUs (Intel Xeon), summing to 81 s.", "r²SCAN+SOC single point with band energies, 8 runs (9 atoms, 120 k-points): from 22 s to 1.8 min (both of those: bands at 240 k-points) on 16 vCPUs (Intel Xeon), summing to 9.8 min.", "BoltzTraP2, band interpolation and Boltzmann transport, 4 runs (9 atoms, 8 bands): from 25 s (1,239 irreducible k-points) to 88 s (2,449 irreducible k-points) on 4 vCPUs (AMD EPYC), summing to 4.3 min.", "BoltzTraP2, band interpolation and search for valleys (9 atoms, 8 bands, 538 irreducible k-points): 7 s on 4 vCPUs (AMD EPYC).", "Together these used 3.4 vCPU-hours."]}}